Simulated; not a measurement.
{"formula": "Na3Sc2TcO6", "space_group": "C2/m", "property": "relaxed structure and formation energy", "method": {"name": "r²SCAN", "program": "dft", "known_error": "On oxides and halides in our tests, it missed measured formation enthalpies by 0.07 eV per atom and volumes by 1% on average. Its competing phases and elements may have used any of our builds. Put on one zero, their energies agreed within 0.13 meV per atom in nine of ten, but about one magnetic run in fifty ended in another state."}, "notes": ["A learned potential took the relaxation's first steps, and DFT finished it. No distortion of lower symmetry was looked for, except any that an order of spins or orbitals brings, so the crystal may be unstable against one.", "The hull is built from a list of measured and predicted phases of these elements, in the same method. Most of those were relaxed by a learned potential and then loosely by DFT, which in a few left the potential's cell as it was.", "In our tests the cohesive energies of 22 transition metals missed by 0.4 eV per atom on average, and a compound carries its elements' errors in proportion.", "The density takes Tc's mass number as 98.", "A label such as Na1 counts that element's sites, in the structure's order.", "The formation energy is relative to bcc Na, hcp Sc (ferromagnetic in r²SCAN, unlike the real metal; the moments lower that metal by about 40 meV per Sc atom), hcp Tc and O₂ molecules.", "Our list of phases has no other structure of this formula, so none was compared.", "Technetium has no stable isotope, so this crystal is radioactive.", "Its gap is called direct or indirect in the zone of the magnetic cell, which is twice as large as the crystal's primitive cell and folds its bands.", "r²SCAN can choose the wrong magnetic order, or give one to a crystal that really has none."], "caution": "Some of these results are doubtful; see the notes after them.", "values": {"formation_energy_eV_per_atom": -2.574, "energy_above_hull_meV_per_atom": 66, "cohesive_energy_eV_per_atom": 5.46, "band_gap_eV": 0.76, "gap_is_direct": false, "least_direct_gap_eV": 0.81, "density_g_per_cm3": 4.29, "volume_Å3_per_atom": 11.39, "magnetic_order": "antiferromagnetic", "kind_of_order_is_decided_in_this_method": true, "net_moment_μB_per_formula_unit": 0.0, "dimensions_of_bonding": 3, "is_polar": false, "nearest_neighbours_Å": {"Tc–O": 2.06, "Sc–O": 2.1, "Na–O": 2.38}, "neighbours": {"Na1": "6 O (4 at 2.38 and 2 at 2.45 Å) [NaO₆ octahedron, angles 81 to 99°]", "Na2": "6 O (2 at 2.38 and 4 at 2.39 Å) [NaO₆ octahedron, angles 81 to 101°]", "Sc": "6 O (2 at 2.10, 2 at 2.11 and 2 at 2.16 Å) [ScO₆ octahedron, angles 83 to 95°]", "Tc": "6 O (2 at 2.06 and 4 at 2.16 Å) [TcO₆ octahedron, angles 85 to 95°]", "O1": "1 Tc at 2.06 Å, 2 Sc at 2.16 Å and 3 Na (2 at 2.39 and 1 at 2.45 Å)", "O2": "2 Sc at 2.10 and 2.11 Å, 1 Tc at 2.16 Å and 3 Na (2 at 2.38 and 1 at 2.39 Å)"}, "shortest_distances_of_other_pairs_Å": {"Na–Na": 3.04, "Sc–Tc": 3.04, "Sc–Sc": 3.08, "Na–Tc": 3.22, "Na–Sc": 3.23}, "lowest_mixture_of_other_formulas": [{"formula": "NaScO2", "space_group": "R-3m", "share_of_atoms": 0.5, "formation_energy_eV_per_atom": -3.114, "structure_is_from": "the Materials Project"}, {"formula": "Na2TcO3", "space_group": "C2/m", "share_of_atoms": 0.375, "formation_energy_eV_per_atom": -1.815, "structure_is_by_analogy": true}, {"formula": "Sc2O3", "space_group": "Ia-3", "share_of_atoms": 0.104, "formation_energy_eV_per_atom": -3.857, "structure_is_from": "the Materials Project"}, {"formula": "Tc", "share_of_atoms": 0.021}], "energy_above_that_mixture_meV_per_atom": 66}, "structure": {"cell": {"a": 5.435, "b": 9.29, "c": 5.686, "beta": 107.85}, "sites": [["Na", "2a", 0, 0, 0], ["Na", "4g", 0, 0.3364, 0], ["Sc", "4h", 0, 0.1722, 0.5], ["Tc", "2d", 0, 0.5, 0.5], ["O", "4i", 0.2418, 0, 0.7007], ["O", "8j", 0.2425, 0.332, 0.713]], "relaxed_in": "r²SCAN", "before_relaxation": {"source": "a calculated one from the Alexandria database", "space_group": "C2/m", "cell": {"a": 5.478, "b": 9.348, "c": 5.78, "beta": 107.69}, "sites": [["Na", "2a", 0, 0, 0], ["Na", "4g", 0, 0.3362, 0], ["Sc", "4h", 0, 0.1725, 0.5], ["Tc", "2d", 0, 0.5, 0.5], ["O", "4i", 0.2417, 0, 0.7007], ["O", "8j", 0.2422, 0.3324, 0.7124]]}}, "notes_on_the_results": {"notes": ["Through its 6 O, each Na shares edges with 6 Na, 4 Sc and 2 Tc, and corners with 4 Sc and 2 Tc. Through its 6 O, Sc shares edges with 6 Na, 3 Sc and 3 Tc, and corners with 6 Na. Through its 6 O, Tc shares edges with 6 Na and 6 Sc, and corners with 6 Na.", "Without a U, the gap in r²SCAN of a compound with moments on an open d shell can be several times too narrow."]}, "run_times": {"relaxation_and_ground_state": ["The learned potential PET-MAD, first guess at the structure, which DFT may not use (12 atoms): 8 s on 4 vCPUs (Intel Xeon).", "r²SCAN single point, 4 runs (12 atoms): from 13 s (160 k-points, light settings) to 30 s (80 k-points, spin-polarised) on 4 vCPUs (Intel Xeon), summing to 78 s.", "r²SCAN single point, 12 runs (spin-polarised): from 6 s (12 atoms, 192 k-points, light settings) to 27 s (24 atoms, 90 k-points, light settings) on 16 vCPUs, summing to 2.7 min.", "r²SCAN relaxation (12 atoms, 180 k-points, spin-polarised, 8 steps): 20 s on 16 vCPUs (Intel Xeon).", "r²SCAN single point with band energies, 2 runs (24 atoms, 147 k-points, spin-polarised): 29 s (bands at 59 k-points) and 42 s (bands at 151 k-points) on 16 vCPUs (Intel Xeon).", "Together these used 73 vCPU-minutes."]}}